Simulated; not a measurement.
{"formula": "Sr2PtAl7", "space_group": "P-4m2", "property": "plasma frequency and Fermi velocity", "method": {"name": "r²SCAN", "program": "The DFT code and BoltzTraP2 26.3.1", "known_error": "In our tests on 28 metals, its plasma frequencies missed the measured ones by 13% in the median and were mostly too high, most of all in the magnets Fe and FeSn, at 1.7 and 2.6 times the measured."}, "notes": ["BoltzTraP2 interpolated the bands from 594 irreducible k-points. The sums over the Fermi surface are at 300 K, without spin–orbit coupling. The plasma frequency is Drude's, unscreened. All electrons are taken to have one mean free path λ, which isn't calculated. Correlations that make electrons heavier are left out."], "values": {"plasma_frequency_eV": 4.47, "rms_fermi_velocity_1e5_m_per_s": 7.06, "resistivity_times_mean_free_path_1e-16_ohm_m2": 18.5, "lowest_plasma_frequency_eV": 2.74, "highest_plasma_frequency_eV": 5.12, "resistivity_times_mean_free_path_along_best_axis_1e-16_ohm_m2": 14.6, "resistivity_times_mean_free_path_along_worst_axis_1e-16_ohm_m2": 40.0}, "structure": {"cell": {"a": 4.317, "c": 11.376}, "sites": [["Sr", "2g", 0, 0.5, 0.2441], ["Pt", "1a", 0, 0, 0], ["Al", "1b", 0.5, 0.5, 0], ["Al", "1c", 0.5, 0.5, 0.5], ["Al", "1d", 0, 0, 0.5], ["Al", "2g", 0, 0.5, 0.64], ["Al", "2g", 0, 0.5, 0.8755]], "relaxed_in": "r²SCAN", "starting_structure": "a calculated one from the Alexandria database"}, "ground_state": {"method": "r²SCAN", "program": "dft", "energy_above_hull_meV_per_atom": 87, "magnetic_order": "none"}, "notes_on_the_results": {"notes": ["The plasma frequency is 5.12 eV in the ab plane and 2.74 along c, with a root mean square of 4.47. On their own k-mesh, these sums have 0.33 states per eV and atom at the Fermi level.", "The resistivity times λ is 14.6 × 10⁻¹⁶ Ω m² in the ab plane and 40.0 along c, with a harmonic mean of 18.5."]}, "run_times": {"this_property": ["r²SCAN single point with band energies (10 atoms, 200 k-points, bands at 45 k-points): 18 s on 4 vCPUs (Intel Xeon).", "r²SCAN single point with band energies, 6 runs (10 atoms, 200 k-points): from 9 s (bands at 105 k-points) to 35 s (bands at 252 k-points) on 16 vCPUs, summing to 2.0 min.", "BoltzTraP2, band interpolation and Boltzmann transport, 4 runs (10 atoms, 5 bands): from 3 s (45 irreducible k-points) to 7 s (594 irreducible k-points) on 4 vCPUs (Intel Xeon), summing to 19 s.", "Together these used 34 vCPU-minutes."]}}